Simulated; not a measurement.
{"material": "amorphous SiO₂/largely crystalline HfO₂ with an oxide layer of 75% Ta and 25% Nb", "family": "dipole layers between amorphous silica and largely crystalline hafnia", "design": {"dopant": "Ta", "codopant": "Nb", "share": 25}, "added_cations_1e14_per_cm2": {"Nb": 1.81, "Ta": 5.44}, "method": "Learned potentials made this structure. NEP89 quenched the two films, and PET-MAD relaxed them, and then, with every mass set to 25 u, melted the middle of the stack at 5000 K, held it at 3200 K for 4.5 ps, cooled it to 1400 K in 9 ps and then to 100 K, and relaxed it. r²SCAN at 500 eV (PAW, Γ point, dipole correction) then relaxed it for up to 12 steps, towards 0.12 eV/Å. Atoms tagged 0 stayed where the potentials put them, and those tagged 2 moved as one body. The undoped stacks' and crystalline oxides' values were calculated beforehand in the DFT code, with the same PAW files. A threshold shift is the vacuum step of a blank, which is the same stack with a layer of HfO₂, less this stack's.", "check_against_measurements": "This method missed its check: for six elements, differences between mean shifts were 0.32 V off, where 0.25 was allowed and predicting no change gives 0.44. That supports a large change's direction, and not its size. The other quantities are unchecked. No measured shift was compared for Nb.", "limits": "There is no silicon channel, gate metal or fixed charge, and the layer was put at the interface by hand. The potentials have no explicit long-range electrostatics. PET-MAD's energies favour large dipoles more than r²SCAN's do, so it probably exaggerates differences between layers. The slab's free faces can set its gap. The melt's height is fixed by an assumed volume for each oxide, which the added thickness mostly repeats.", "note": "This is one small glass. Its step scatters from glass to glass by 0.6 to 1.2 V, depending on the layer, so only the mean of many is a prediction. A state's shares are as the DFT code divides it among the atoms, and another division would give other shares.", "zero_of_the_shifts": "The blank only adds HfO₂ to HfO₂, which should shift nothing, yet its vacuum step lies 0.26 ± 0.05 V from that of the stack with no layer, for an unknown cause. So the zero of these shifts is unsure by about that much, and those from the blank were mostly more negative than the measured ones. This layer's mean shift is negative from the blank and positive from the stack with no layer, so the calculation doesn't show which way it moves a threshold.", "threshold_shift_of_all_cells_V": {"mean": -0.196, "standard_error": 0.076, "cells": 127, "mean_from_the_stack_with_no_layer": 0.067}, "r2SCAN": {"vacuum_step_hafnia_less_silica_eV": -2.13, "slab_gap_eV": 3.531, "highest_filled_state_shares": {"Si": 0.0, "O": 0.95, "Hf": 0.03, "Ta": 0.01, "Nb": 0.0}, "lowest_empty_state_shares": {"Si": 0.01, "O": 0.33, "Hf": 0.02, "Ta": 0.27, "Nb": 0.37}, "threshold_shift_V": 0.436, "largest_force_left_eV_per_angstrom": 0.073, "dopants": {"Nb": {"effective_coordination_number": 5.39, "oxygen_bond_angstrom": 1.992, "share_of_its_oxygens_on_Si": 0.08, "share_of_its_oxygens_on_Hf": 0.69}, "Ta": {"effective_coordination_number": 5.15, "oxygen_bond_angstrom": 1.943, "share_of_its_oxygens_on_Si": 0.29, "share_of_its_oxygens_on_Hf": 0.46}}, "Si_O_Si_bridges": 43, "oxygens_on_one_Si": 10, "O_O_bonds": 0}, "structure_from_the_learned_potentials": {"cell_angstrom": [10.5, 10.5, 30.0], "elements": "Si O O O O O Si O O O O O Si Si O Si O O O Si O O O Si O Si Si Si O O Si Si O Si Si Si O O O Si Si O Si O O Si O O O O O Si O Si O O O O Si O Si O Si O O O O O O O O O O O O O O O Hf Hf O O O O O Hf Hf Hf Hf O O O O O O O Hf O Hf Hf O Hf O Hf Hf O O O O O Hf O O O O O O Hf O O O Hf O O Hf Hf O Hf O O Hf O Hf Hf O Hf O O O O O O Hf Hf O O Ta Ta Ta O Ta O O O O O O O O O Ta O O O O O Ta Nb O Nb O O", "tags": "1101111100111111100001001000011101100010000010000010101010100010111001111112221212212121112122112122222122211121121221121211111222122122111222111111111111111111111111111111", "positions_angstrom": [[9.85, 1.359, 11.853], [8.754, 10.089, 15.105], [5.498, 1.942, 7.871], [2.648, 0.299, 15.89], [8.416, 1.933, 12.286], [3.566, 7.927, 10.004], [2.515, 6.803, 9.484], [10.415, 1.073, 16.314], [8.62, 5.064, 6.771], [3.021, 6.167, 8.077], [4.324, 1.33, 12.583], [7.726, 4.172, 11.356], [4.881, 8.764, 10.452], [7.121, 2.824, 11.985], [0.919, 6.94, 12.269], [5.186, 6.973, 12.593], [3.668, 6.419, 12.599], [2.45, 4.68, 5.868], [6.457, 4.384, 8.1], [3.416, 8.642, 6.332], [3.221, 0.674, 7.511], [8.01, 5.879, 9.402], [1.993, 8.897, 7.128], [6.089, 3.212, 7.048], [3.251, 7.306, 15.311], [8.752, 9.887, 7.393], [2.376, 6.126, 6.562], [6.188, 8.374, 7.883], [5.011, 3.895, 6.045], [3.718, 1.971, 9.992], [9.873, 6.651, 12.719], [4.755, 1.299, 11.05], [9.232, 0.253, 6.093], [7.603, 5.718, 10.956], [4.901, 7.45, 15.525], [0.744, 7.982, 7.654], [3.233, 3.182, 7.863], [9.786, 8.64, 7.565], [1.093, 7.55, 9.183], [7.53, 5.58, 7.887], [8.826, 3.444, 6.672], [0.48, 1.343, 7.711], [0.002, 1.269, 6.151], [3.533, 9.895, 5.301], [2.322, 5.626, 10.587], [3.462, 3.5, 6.264], [7.404, 2.807, 6.201], [4.726, 8.61, 7.265], [8.807, 0.345, 8.712], [3.287, 2.171, 5.357], [6.142, 6.139, 11.569], [3.953, 1.818, 8.412], [0.279, 1.539, 13.19], [2.821, 0.724, 5.904], [9.79, 5.248, 13.512], [9.991, 2.781, 5.744], [6.182, 2.06, 10.902], [9.069, 2.975, 8.214], [2.202, 5.916, 12.186], [6.768, 6.92, 7.465], [9.789, 1.638, 8.771], [0.836, 6.633, 6.724], [0.613, 4.834, 14.359], [7.237, 9.408, 7.219], [4.777, 10.345, 10.347], [10.261, 1.82, 10.338], [8.738, 6.663, 11.611], [3.229, 7.18, 5.651], [1.272, 0.677, 5.39], [5.219, 8.927, 16.076], [6.33, 8.779, 20.832], [6.122, 8.38, 9.488], [3.818, 7.015, 19.303], [9.036, 5.56, 20.967], [1.112, 2.089, 20.572], [10.147, 5.371, 24.649], [2.09, 5.376, 24.689], [7.658, 3.628, 22.881], [2.458, 2.101, 18.845], [0.942, 0.121, 24.269], [1.82, 0.17, 19.142], [10.185, 3.62, 22.692], [2.092, 8.87, 24.689], [5.19, 8.474, 12.0], [4.892, 5.382, 24.63], [0.251, 0.217, 20.588], [3.523, 8.875, 23.154], [10.339, 3.716, 20.641], [2.454, 5.478, 19.428], [1.084, 8.842, 20.788], [4.894, 1.882, 24.632], [0.854, 6.026, 15.45], [10.184, 7.122, 22.693], [4.933, 7.127, 22.672], [1.045, 5.446, 20.868], [6.338, 2.027, 20.456], [8.775, 5.378, 23.177], [3.8, 8.992, 21.088], [8.775, 1.878, 23.176], [0.943, 7.123, 24.271], [7.66, 7.13, 22.881], [6.183, 0.13, 24.264], [4.892, 8.88, 24.628], [2.666, 8.793, 19.394], [0.944, 3.622, 24.271], [2.404, 0.122, 22.871], [4.932, 3.626, 22.676], [3.688, 3.856, 18.981], [0.829, 3.914, 18.808], [3.776, 5.293, 21.072], [6.185, 3.629, 24.264], [9.181, 1.653, 21.025], [8.001, 9.028, 17.489], [7.332, 5.38, 24.693], [3.853, 1.814, 20.846], [2.407, 3.626, 22.874], [10.148, 8.879, 24.648], [10.215, 3.241, 17.122], [6.368, 5.284, 20.82], [2.094, 1.872, 24.688], [2.767, 5.606, 17.317], [6.185, 7.13, 24.261], [8.534, 3.618, 19.729], [5.376, 6.351, 16.595], [5.282, 6.999, 20.646], [4.705, 4.652, 17.197], [0.238, 8.518, 16.67], [3.524, 1.875, 23.157], [7.335, 1.882, 24.699], [7.657, 0.132, 22.882], [5.167, 3.661, 20.507], [7.332, 8.881, 24.694], [3.523, 5.377, 23.156], [5.207, 0.144, 20.512], [2.404, 7.125, 22.869], [8.775, 8.881, 23.175], [8.984, 8.852, 20.962], [6.675, 7.082, 19.062], [8.613, 2.177, 17.56], [4.931, 0.128, 22.675], [10.152, 1.872, 24.645], [10.183, 0.119, 22.689], [10.405, 7.171, 20.564], [8.032, 1.645, 19.349], [4.134, 1.516, 17.864], [4.823, 3.691, 15.545], [1.87, 7.196, 16.614], [9.549, 9.895, 16.904], [4.746, 2.253, 14.291], [8.939, 4.928, 17.621], [4.165, 10.348, 16.878], [1.811, 4.736, 13.242], [9.625, 10.217, 11.879], [6.226, 4.341, 18.515], [4.434, 9.788, 18.819], [6.269, 3.002, 13.35], [1.312, 7.147, 18.795], [9.067, 7.168, 19.063], [5.174, 0.91, 15.446], [0.282, 3.463, 15.152], [9.888, 9.694, 13.685], [2.807, 2.429, 14.369], [1.687, 2.45, 17.024], [9.536, 7.881, 13.708], [9.565, 0.01, 18.902], [1.067, 9.962, 14.312], [7.734, 8.686, 19.417], [7.925, 5.393, 19.103], [6.904, 10.476, 19.235], [1.389, 1.42, 15.021], [5.652, 7.078, 14.126], [2.819, 8.753, 17.315]]}, "structure_after_r2SCAN": {"cell_angstrom": [10.5, 10.5, 30.0], "elements": "Si O O O O O Si O O O O O Si Si O Si O O O Si O O O Si O Si Si Si O O Si Si O Si Si Si O O O Si Si O Si O O Si O O O O O Si O Si O O O O Si O Si O Si O O O O O O O O O O O O O O O Hf Hf O O O O O Hf Hf Hf Hf O O O O O O O Hf O Hf Hf O Hf O Hf Hf O O O O O Hf O O O O O O Hf O O O Hf O O Hf Hf O Hf O O Hf O Hf Hf O Hf O O O O O O Hf Hf O O Ta Ta Ta O Ta O O O O O O O O O Ta O O O O O Ta Nb O Nb O O", "tags": "1101111100111111100001001000011101100010000010000010101010100010111001111112221212212121112122112122222122211121121221121211111222122122111222111111111111111111111111111111", "positions_angstrom": [[9.937, 1.219, 11.812], [9.199, 9.869, 15.096], [5.498, 1.942, 7.871], [3.095, 0.032, 15.842], [8.566, 1.867, 12.33], [3.574, 7.832, 10.059], [2.516, 6.744, 9.497], [10.864, 0.84, 16.28], [8.62, 5.064, 6.771], [3.021, 6.167, 8.077], [4.502, 1.217, 12.576], [7.851, 3.976, 11.118], [4.888, 8.665, 10.477], [7.266, 2.686, 11.87], [1.368, 6.797, 12.437], [5.528, 6.818, 12.54], [4.102, 6.038, 12.508], [2.45, 4.68, 5.868], [6.457, 4.384, 8.1], [3.416, 8.642, 6.332], [3.221, 0.674, 7.511], [8.172, 5.877, 9.328], [1.993, 8.897, 7.128], [6.089, 3.212, 7.048], [3.776, 7.059, 15.319], [8.752, 9.887, 7.393], [2.376, 6.126, 6.562], [6.188, 8.374, 7.883], [5.011, 3.895, 6.045], [3.839, 1.961, 10.009], [10.283, 6.473, 12.726], [4.857, 1.191, 11.023], [9.232, 0.253, 6.093], [7.969, 5.56, 10.886], [5.425, 7.231, 15.49], [0.744, 7.982, 7.654], [3.233, 3.182, 7.863], [9.786, 8.64, 7.565], [1.104, 7.512, 9.19], [7.53, 5.58, 7.887], [8.826, 3.444, 6.672], [0.48, 1.343, 7.711], [0.002, 1.269, 6.151], [3.533, 9.895, 5.301], [2.444, 5.508, 10.559], [3.462, 3.5, 6.264], [7.404, 2.807, 6.201], [4.726, 8.61, 7.265], [8.807, 0.345, 8.712], [3.287, 2.171, 5.357], [6.628, 6.156, 11.57], [3.953, 1.818, 8.412], [0.435, 1.223, 13.133], [2.821, 0.724, 5.904], [10.176, 5.164, 13.672], [9.991, 2.781, 5.744], [6.352, 1.81, 10.85], [9.069, 2.975, 8.214], [2.564, 5.698, 12.172], [6.768, 6.92, 7.465], [9.789, 1.638, 8.771], [0.836, 6.633, 6.724], [1.025, 4.623, 14.383], [7.237, 9.408, 7.219], [4.669, 10.231, 10.388], [10.315, 1.776, 10.323], [9.318, 6.208, 11.491], [3.229, 7.18, 5.651], [1.272, 0.677, 5.39], [5.754, 8.712, 16.032], [6.975, 8.515, 20.842], [6.127, 8.369, 9.486], [4.437, 6.764, 19.285], [9.672, 5.31, 20.954], [1.728, 1.842, 20.539], [10.817, 5.116, 24.64], [2.76, 5.122, 24.679], [8.328, 3.374, 22.871], [3.019, 1.864, 18.798], [1.612, -0.134, 24.26], [2.422, -0.082, 19.135], [10.855, 3.365, 22.683], [2.761, 8.615, 24.679], [5.274, 8.316, 11.997], [5.562, 5.128, 24.621], [0.863, -0.05, 20.554], [4.193, 8.62, 23.145], [10.971, 3.467, 20.626], [3.065, 5.222, 19.427], [1.729, 8.588, 20.782], [5.563, 1.627, 24.623], [1.398, 5.732, 15.525], [10.854, 6.868, 22.683], [5.603, 6.872, 22.663], [1.678, 5.205, 20.881], [6.956, 1.787, 20.43], [9.445, 5.123, 23.167], [4.457, 8.728, 21.065], [9.445, 1.623, 23.167], [1.613, 6.868, 24.262], [8.33, 6.875, 22.872], [6.853, -0.124, 24.255], [5.562, 8.625, 24.619], [3.299, 8.556, 19.377], [1.614, 3.367, 24.262], [3.074, -0.132, 22.861], [5.602, 3.371, 22.666], [4.279, 3.589, 18.974], [1.418, 3.721, 18.798], [4.416, 5.045, 21.053], [6.855, 3.374, 24.254], [9.814, 1.39, 21.011], [8.544, 8.744, 17.484], [8.002, 5.125, 24.684], [4.494, 1.555, 20.854], [3.077, 3.371, 22.864], [10.818, 8.624, 24.639], [10.721, 3.017, 17.116], [7.006, 5.033, 20.835], [2.764, 1.617, 24.679], [3.378, 5.373, 17.327], [6.855, 6.875, 24.252], [9.173, 3.364, 19.726], [5.975, 6.131, 16.523], [5.904, 6.746, 20.63], [5.298, 4.461, 17.198], [0.79, 8.275, 16.646], [4.194, 1.62, 23.147], [8.005, 1.627, 24.689], [8.326, -0.123, 22.873], [5.789, 3.416, 20.485], [8.002, 8.626, 24.685], [4.193, 5.122, 23.147], [5.822, -0.107, 20.493], [3.074, 6.87, 22.86], [9.444, 8.626, 23.166], [9.645, 8.632, 20.949], [7.285, 6.83, 19.054], [9.113, 1.959, 17.545], [5.601, -0.127, 22.666], [10.822, 1.617, 24.636], [10.853, -0.136, 22.68], [11.046, 6.927, 20.557], [8.638, 1.396, 19.343], [4.647, 1.268, 17.771], [5.262, 3.452, 15.591], [2.414, 6.935, 16.633], [10.058, 9.618, 16.851], [5.051, 2.089, 14.266], [9.498, 4.711, 17.624], [4.666, 10.108, 16.804], [2.143, 4.491, 13.192], [9.663, 10.095, 11.796], [6.808, 4.115, 18.538], [5.036, 9.575, 18.779], [6.404, 2.981, 13.208], [1.918, 6.9, 18.782], [9.681, 6.925, 19.074], [5.584, 0.687, 15.317], [0.673, 3.23, 15.14], [10.232, 9.627, 13.569], [3.13, 2.288, 14.428], [2.139, 2.166, 17.041], [9.814, 7.81, 13.479], [10.155, -0.239, 18.852], [1.461, 9.774, 14.209], [8.35, 8.436, 19.424], [8.534, 5.155, 19.13], [7.519, 10.222, 19.258], [1.807, 1.117, 15.016], [6.076, 6.924, 14.043], [3.378, 8.528, 17.3]]}, "run_times": ["melt and quench of 2 cells with the learned potential PET-MAD, 64 runs (172 atoms): 3,466 to 6,627 s each on 4 vCPUs (AMD EPYC, Intel Xeon).", "r²SCAN relaxation, 128 runs (172 atoms): 137 to 808 s each on 16 vCPUs (AMD EPYC, Intel Xeon).", "HSE06 single point, 4 runs (172 atoms): 474 to 618 s each on 16 vCPUs (AMD EPYC)."]}